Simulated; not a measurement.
{"material": "ZrO2, as a (111) film at +3% biaxial strain", "wanted": "its permittivity, stiffness and piezoelectric constants", "series": ["Fluorite oxides, in a cell of 32 formula units, as a (111) film at +3% strain: the host changes", "ZrO2, in a cell of 32 formula units, as a film at +3% strain: the film's plane changes", "ZrO2, in a cell of 32 formula units, as a (111) film: the strain changes"], "method": "Plane-wave PAW DFT in our DFT code, at 0 K, in a neutral periodic cell of 32 formula units, Zr32O64, with a smooth cutoff centred at 570 eV (510 in HSE06). Structures were searched with the learned potential PET-MAD, and relaxed on the forces of r²SCAN+rVV10. The film is a bulk cell with no surfaces, whose plane is held at this strain from the same composition's stress-free polar phase (positive is tensile). It can stretch and shear out of that plane. The other phases are clamped to that plane, each in the lowest of the orientations that fit it best. One that wasn't found may last in an orientation that fits less well. Values in r²SCAN, PBEsol and LDA are each relaxed again in that functional, on its own lattice. Gaps are between the last filled and the first empty level on four k-points that include Γ, after a search for lower electronic states, and HSE06's are on the r²SCAN+rVV10 structures. Optical permittivities and Born charges are by perturbation theory, on k-points that our DFT code refines. The ions' harmonic response, the stiffness and the Berry phases are by finite differences on the k-point (¼, ¼, ¼).", "definitions": "Permittivities are relative and at fixed strain, stiffnesses are at fixed field, and piezoelectric constants are the proper ones. All are those of one domain, with no part from moving walls, hopping defects or a change of phase. Axes 1, 2 and 3 are x, y and z, which lie along or near each cell's a, b and c. In the polar phase a is the long axis, and c points along the polarisation as counted from the fluorite structure. The tetragonal phase has a cell like the fluorite's, and its fourfold axis is that of its largest shift, which is usually a. d33f is along the normal of the film, with the plane across it clamped. A mean is a third of the trace. Stiffnesses are the slopes of the stress in the strained state, and C13 is that of σ3. The effective polar frequency is that at which one vibration with all the Born charges' strength would give the ions' part of the permittivity. The shifts are means along axis 3, for a field or a strain along it, and linearity is tested only there. Coordinations are Hoppe's effective ones.", "known_errors": ["Mean errors of r²SCAN+rVV10 against measurements at room temperature, with marks that were set beforehand: monoclinic and polar fluorites' static permittivity, 17% on 4 values (mark 25%); bulk yttria-stabilised zirconia's static permittivity, 21% on 4 values (mark 20%) and 44% on 1 change with doping, which misses; doped tetragonal and cubic films' static permittivity, 41% on 6 values (mark 25%), which misses; yttria-stabilised zirconia's optical permittivity, 9% on 1 value (mark 10%).", "For HfO2 and its alloys alone, the sizes were off by these amounts: static permittivity −31 to +145% (8 values).", "For ZrO2 and its alloys alone, the sizes were off by these amounts: static permittivity −11 to +27% (6 values); optical permittivity +9% (1 value).", "Laboratories differ by up to about half on these permittivities. Stiffnesses, piezoelectric constants, strained films and uncompensated vacancies weren't checked against measurements.", "Against denser k-meshes, in one or two doped cells, the semilocal permittivities, stiffnesses and e33 moved by 0.2% at most, and the shears' e by under 2%, but the one k-point splits tetragonal HfO2's two equal principal values by up to 6%.", "In 16 polar cells VASP, along our DFT code's patterns of shifts, differed on average by 2.9% in the ions' part of ε33, 3.7% in e33 and 0.6% in C33.", "In 3 doped hafnias, the standard deviation between two or three quasi-random arrangements was 0 to 2% in the monoclinic phase's mean static permittivity, 1 to 5% in the polar one's, 18 to 39% in the tetragonal one's and 7 to 43% in e33.", "In 5 doped zirconias, the standard deviation between two or three quasi-random arrangements was 0 to 1% in the monoclinic phase's mean static permittivity, 1 to 10% in the polar one's, 2 to 7% in the tetragonal one's and 3 to 32% in e33."], "doubts": ["Some of these results are doubtful; see the notes after them."], "phases": {"polar orthorhombic (Pca2₁)": {"mean_static_permittivity": {"r²SCAN+rVV10": 30.5, "r²SCAN": 32.4, "PBEsol": 32.2, "LDA": 29.4}, "static_permittivity_normal_to_the_film": {"r²SCAN+rVV10": 29.7, "r²SCAN": 32.0, "PBEsol": 31.2, "LDA": 28.6}, "static_permittivity_11_22_33": {"r²SCAN+rVV10": [22.3, 32.7, 36.6], "r²SCAN": [22.2, 35.0, 40.1], "PBEsol": [23.8, 35.1, 37.8], "LDA": [22.9, 31.7, 33.6]}, "mean_optical_permittivity": {"r²SCAN+rVV10": 5.03, "r²SCAN": 5.0, "PBEsol": 5.49, "LDA": 5.48}, "e33_C_per_m2": {"r²SCAN+rVV10": -2.03, "r²SCAN": -2.27, "PBEsol": -1.98, "LDA": -1.86}, "e31_C_per_m2": {"r²SCAN+rVV10": -3.58, "r²SCAN": -4.47, "PBEsol": -3.41, "LDA": -2.38}, "e32_C_per_m2": {"r²SCAN+rVV10": -2.71, "r²SCAN": -3.1, "PBEsol": -2.62, "LDA": -2.21}, "e15_C_per_m2": {"r²SCAN+rVV10": -0.47, "r²SCAN": -0.54, "PBEsol": -0.47, "LDA": -0.33}, "e24_C_per_m2": {"r²SCAN+rVV10": 0.86, "r²SCAN": 0.87, "PBEsol": 0.92, "LDA": 0.93}, "d33f_pm_per_V": {"r²SCAN+rVV10": 0.8, "r²SCAN": 1.52, "PBEsol": 1.23, "LDA": 1.29}, "C11_C22_C33_GPa": {"r²SCAN+rVV10": [240, 355, 362], "r²SCAN": [187, 344, 355], "PBEsol": [238, 343, 349], "LDA": [303, 370, 368]}, "C23_C13_C12_GPa": {"r²SCAN+rVV10": [102, 55, 73], "r²SCAN": [94, 33, 47], "PBEsol": [101, 59, 75], "LDA": [114, 86, 107]}, "C44_C55_C66_GPa": {"r²SCAN+rVV10": [74, 44, 88], "r²SCAN": [71, 23, 76], "PBEsol": [69, 40, 83], "LDA": [75, 57, 97]}, "gap_eV": {"r²SCAN+rVV10": 4.38, "r²SCAN": 4.41, "PBEsol": 3.87, "LDA": 3.85, "HSE06": 5.49}, "lattice_constants_A": {"r²SCAN+rVV10": [5.344, 5.125, 5.13], "r²SCAN": [5.361, 5.137, 5.142], "PBEsol": [5.327, 5.114, 5.116], "LDA": [5.281, 5.079, 5.077]}, "what_explains_them_in_r²SCAN+rVV10": {"angles_deg": [92.2, 92.1, 91.9], "volume_per_cation_site_A3": 35.05, "density_g_per_cm3": 5.838, "by_element": {"Zr": {"coordination": 6.5, "bond_A": 2.153, "bader_charge_e": 2.69, "mean_born_charge_e": 5.37, "shift_against_O_pm_per_MV_per_cm": 1.35, "shift_against_O_pm_per_percent_of_strain": -1.41}, "O": {"coordination": 3.3, "bond_A": 2.154, "bader_charge_e": -1.35, "mean_born_charge_e": -2.69}}, "mean_stress_in_the_plane_GPa": 8.2, "anions'_mean_polar_shift_A": 0.239, "effective_polar_frequency_per_cm": 267, "ions'_part_of_the_permittivity_33": {"linear": 31.5, "between fields of ±1 MV/cm": 31.7}, "with_the_ions_clamped": {"e33_C_per_m2": 0.62, "C33_GPa": 409}, "ions'_part_of_e33_C_per_m2": {"linear": -2.66, "between strains of ±0.5%": -2.66}}}, "tetragonal (P4₂/nmc)": {"orientation": "It has its fourfold axis at about 55° to the film's normal.", "mean_static_permittivity": {"PBEsol": 26.0, "LDA": 72.7}, "static_permittivity_normal_to_the_film": {"r²SCAN+rVV10": 28.9, "PBEsol": 26.1, "LDA": 27.1}, "static_permittivity's_principal_values": {"r²SCAN+rVV10": [18.6, 34.5, 50.2], "PBEsol": [17.4, 27.8, 32.7], "LDA": [18.5, 35.4, 164.2]}, "mean_optical_permittivity": {"r²SCAN+rVV10": 4.98, "PBEsol": 5.36, "LDA": 5.52}, "gap_eV": {"r²SCAN+rVV10": 4.36, "PBEsol": 4.1, "LDA": 3.97, "HSE06": 5.49}, "lattice_constants_A": {"r²SCAN+rVV10": [5.274, 5.133, 5.134], "PBEsol": [5.253, 5.122, 5.123], "LDA": [5.19, 5.087, 5.088]}, "share_of_Hf_and_Zr_with_eight_bonds_of_those_that_vacancies_allow": {"r²SCAN+rVV10": 0.12, "PBEsol": 0.25, "LDA": 1.0}, "no_value": {"r²SCAN": "It relaxed to a structure nearer to the polar phase. It ended 0.14 Å rms from the pure polar phase, with 0 atoms over 0.7 Å from its sites, and 26% of the way to the tetragonal phase."}, "what_explains_them_in_r²SCAN+rVV10": {"angles_deg": [92.0, 92.9, 92.6], "volume_per_cation_site_A3": 34.64, "density_g_per_cm3": 5.907, "by_element": {"Zr": {"coordination": 6.3, "bond_A": 2.138, "bader_charge_e": 2.69, "mean_born_charge_e": 5.36, "shift_against_O_pm_per_MV_per_cm": 1.54}, "O": {"coordination": 3.2, "bond_A": 2.14, "bader_charge_e": -1.35, "mean_born_charge_e": -2.68}}, "mean_stress_in_the_plane_GPa": 2.8, "anions'_mean_tetragonal_shift_along_a_b_c_A": [0.33, 0.01, 0.0], "effective_polar_frequency_per_cm": 249, "ions'_part_of_the_permittivity_33": {"linear": 36.2, "between fields of ±1 MV/cm": 36.8}}}, "monoclinic (P2₁/c)": {"orientation": "It has its long axis (when stress-free) at about 55° to the film's normal, its twofold axis at about 55° to the film's normal and the normal within its obtuse angle.", "mean_static_permittivity": {"r²SCAN+rVV10": 21.5, "PBEsol": 22.4, "LDA": 21.1}, "static_permittivity_normal_to_the_film": {"r²SCAN+rVV10": 21.7, "r²SCAN": 22.1, "PBEsol": 22.5, "LDA": 21.2}, "static_permittivity's_principal_values": {"r²SCAN+rVV10": [17.7, 22.6, 24.3], "r²SCAN": [17.7, 23.1, 25.0], "PBEsol": [18.1, 23.7, 25.5], "LDA": [17.3, 22.2, 23.8]}, "mean_optical_permittivity": {"r²SCAN+rVV10": 5.02, "r²SCAN": 4.99, "PBEsol": 5.46, "LDA": 5.45}, "gap_eV": {"r²SCAN+rVV10": 4.38, "r²SCAN": 4.37, "PBEsol": 3.81, "LDA": 3.82, "HSE06": 5.48}, "lattice_constants_A": {"r²SCAN+rVV10": [5.16, 5.363, 4.997], "r²SCAN": [5.181, 5.372, 5.01], "PBEsol": [5.148, 5.355, 4.981], "LDA": [5.1, 5.322, 4.944]}, "what_explains_them_in_r²SCAN+rVV10": {"angles_deg": [90.9, 95.9, 91.3], "volume_per_cation_site_A3": 34.38, "density_g_per_cm3": 5.952, "by_element": {"Zr": {"coordination": 6.7, "bond_A": 2.146, "bader_charge_e": 2.68, "mean_born_charge_e": 5.32, "shift_against_O_pm_per_MV_per_cm": 0.65}, "O": {"coordination": 3.4, "bond_A": 2.143, "bader_charge_e": -1.34, "mean_born_charge_e": -2.66}}, "mean_stress_in_the_plane_GPa": 1.0, "effective_polar_frequency_per_cm": 335, "ions'_part_of_the_permittivity_33": {"linear": 18.2, "between fields of ±1 MV/cm": 18.2}}}}, "changes": {"from": "ZrO2, as a (111) film at 0% biaxial strain", "the polar phase's static permittivity normal to the film": {"r²SCAN+rVV10": 4.6, "r²SCAN": 6.1, "PBEsol": 4.8, "LDA": 4.0, "methods_agree_on_the_sign": "yes"}, "the polar phase's e33, in C/m²": {"r²SCAN+rVV10": -0.36, "r²SCAN": -0.78, "PBEsol": -0.41, "LDA": -0.08, "methods_agree_on_the_sign": "yes"}, "the polar phase's d33 with its plane clamped, in pm/V": {"r²SCAN+rVV10": 3.16, "r²SCAN": 4.06, "PBEsol": 3.42, "LDA": 3.18, "methods_agree_on_the_sign": "yes"}, "the tetragonal phase's static permittivity normal to the film, with its fourfold axis at about 55° to the film's normal": {"PBEsol": -27.2, "LDA": -13.8, "methods_agree_on_the_sign": "yes"}}, "r²SCAN+rVV10_structure_of_the_polar_phase": {"cell_A": [[10.684, -0.18, -0.214], [-0.174, 10.246, -0.214], [-0.174, -0.18, 10.257]], "fractional_positions": {"Zr": "0.9853 0.9895 0.0005; 0.9853 0.9895 0.5005; 0.0129 0.7557 0.7465; 0.0129 0.7557 0.2465; 0.9852 0.4895 0.0005; 0.9853 0.4895 0.5005; 0.0129 0.2557 0.7465; 0.0129 0.2557 0.2465; 0.7659 0.9968 0.7514; 0.7659 0.9968 0.2514; 0.7360 0.7580 0.0017; 0.7360 0.7580 0.5017; 0.7659 0.4968 0.7514; 0.7659 0.4968 0.2514; 0.7360 0.2580 0.0017; 0.7360 0.2580 0.5017; 0.4852 0.9895 0.0005; 0.4852 0.9895 0.5005; 0.5129 0.7557 0.7465; 0.5129 0.7557 0.2465; 0.4852 0.4895 0.0005; 0.4852 0.4895 0.5005; 0.5129 0.2557 0.7465; 0.5129 0.2557 0.2465; 0.2659 0.9968 0.7514; 0.2659 0.9968 0.2514; 0.2360 0.7580 0.0017; 0.2360 0.7580 0.5017; 0.2659 0.4968 0.7514; 0.2659 0.4968 0.2514; 0.2360 0.2580 0.0017; 0.2360 0.2580 0.5017", "O": "0.8566 0.8629 0.8753; 0.8889 0.8626 0.6259; 0.8566 0.8629 0.3753; 0.8889 0.8626 0.1259; 0.9325 0.5982 0.8310; 0.8220 0.5988 0.5800; 0.9325 0.5982 0.3310; 0.8220 0.5988 0.0800; 0.8566 0.3629 0.8753; 0.8889 0.3626 0.6259; 0.8566 0.3629 0.3753; 0.8889 0.3626 0.1259; 0.9325 0.0982 0.8310; 0.8220 0.0988 0.5800; 0.9325 0.0982 0.3310; 0.8220 0.0988 0.0800; 0.6081 0.8907 0.8751; 0.6384 0.8927 0.6240; 0.6081 0.8907 0.3751; 0.6384 0.8927 0.1240; 0.6806 0.6563 0.8257; 0.5724 0.6565 0.5765; 0.6806 0.6563 0.3257; 0.5724 0.6565 0.0765; 0.6081 0.3907 0.8751; 0.6384 0.3927 0.6240; 0.6081 0.3907 0.3751; 0.6384 0.3927 0.1240; 0.6806 0.1563 0.8257; 0.5724 0.1565 0.5765; 0.6806 0.1563 0.3257; 0.5724 0.1565 0.0765; 0.3566 0.8629 0.8753; 0.3889 0.8626 0.6259; 0.3566 0.8629 0.3753; 0.3889 0.8626 0.1259; 0.4325 0.5982 0.8310; 0.3220 0.5988 0.5800; 0.4325 0.5982 0.3310; 0.3220 0.5988 0.0800; 0.3566 0.3629 0.8753; 0.3889 0.3626 0.6259; 0.3566 0.3629 0.3753; 0.3889 0.3626 0.1259; 0.4325 0.0982 0.8310; 0.3220 0.0988 0.5800; 0.4325 0.0982 0.3310; 0.3220 0.0988 0.0800; 0.1081 0.8907 0.8751; 0.1384 0.8927 0.6240; 0.1081 0.8907 0.3751; 0.1384 0.8927 0.1240; 0.1806 0.6563 0.8257; 0.0724 0.6565 0.5765; 0.1806 0.6563 0.3257; 0.0724 0.6565 0.0765; 0.1081 0.3907 0.8751; 0.1384 0.3927 0.6240; 0.1081 0.3907 0.3751; 0.1384 0.3927 0.1240; 0.1806 0.1563 0.8257; 0.0724 0.1565 0.5765; 0.1806 0.1563 0.3257; 0.0724 0.1565 0.0765"}}, "notes_on_the_results": {"doubts": ["In r²SCAN+rVV10 and PBEsol the tetragonal cell has distorted with the cell's own period, and only 12 to 25% of the Hf and Zr that could have eight bonds keep them. That can halve its permittivity. The other methods are in a less distorted form.", "The methods disagree widely on the tetragonal phase's mean static permittivity: from 26.0 to 72.7.", "The tetragonal phase's atoms moved further after its cell was relaxed, which leaves a stress of 0.8 GPa in r²SCAN+rVV10 and 2.3 GPa in PBEsol."]}, "run_times": ["one phase's search with PET-MAD, and its r²SCAN+rVV10 relaxations in our DFT code, 3 runs (96 atoms): 53 to 91 s each on 4 vCPUs (AMD EPYC).", "one phase's r²SCAN+rVV10 relaxations in our DFT code as a clamped film, with starts and steps from PET-MAD, 3 runs (96 atoms): 96 to 165 s each on 4 vCPUs (AMD EPYC).", "r²SCAN+rVV10 relaxations and responses to fields and strains, for 3 phases, in our DFT code (96 atoms): 4,044 s on 8 vCPUs (AMD EPYC).", "the phases relaxed again in r²SCAN, in our DFT code, with steps from PET-MAD (96 atoms): 223 s on 4 vCPUs (AMD EPYC).", "r²SCAN relaxations and responses to fields and strains, for 3 phases, in our DFT code (96 atoms): 1,727 s on 8 vCPUs (AMD EPYC).", "the phases relaxed again in PBEsol, in our DFT code, with steps from PET-MAD (96 atoms): 129 s on 4 vCPUs (AMD EPYC).", "PBEsol relaxations and responses to fields and strains, for 3 phases, in our DFT code (96 atoms): 1,391 s on 8 vCPUs (AMD EPYC).", "the phases relaxed again in LDA, in our DFT code, with steps from PET-MAD (96 atoms): 163 s on 4 vCPUs (AMD EPYC).", "LDA relaxations and responses to fields and strains, for 3 phases, in our DFT code (96 atoms): 1,336 s on 8 vCPUs (AMD EPYC).", "HSE06 single points in our DFT code, with a search for lower electronic states (96 atoms): 25 s on one H200."]}